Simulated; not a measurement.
{"formula": "AuSbO4", "space_group": "Cc", "property": "band gap", "method": {"name": "HSE06, without phonons or spin–orbit coupling, but for the values that name the coupling", "program": "dft", "known_error": "In our one test on a compound with trivalent Cu, Ag or Au, the mixed-valent AgO, HSE06's gap was a few tenths of an eV narrower than the measured one, though it often overstates other metals' gaps between d levels."}, "notes": ["HSE06's band edges were sought on its k-mesh, at points where the ground state's bands lie at or near their edges, and where its own levels pointed to a narrower gap. So a place that symmetry doesn't fix is usually taken from those bands, and is only rough.", "The change that spin–orbit coupling makes to the gap is from HSE06 made self-consistent with it.", "Coordinates of k are in the reciprocal axes of the conventional cell."], "caution": "The crystal's structure or ground state is in some doubt; see the notes after the results.", "structure": {"cell": {"a": 6.79, "b": 8.841, "c": 5.526, "beta": 118.63}, "sites": [["Au", "4a", 0, 0.1133, 0], ["Sb", "4a", 0.022, 0.3668, 0.5155], ["O", "4a", 0.1416, 0.2375, 0.3344], ["O", "4a", 0.192, 0.2169, 0.8453], ["O", "4a", 0.3258, 0.4813, 0.6613], ["O", "4a", 0.4198, 0.0227, 0.2314]], "relaxed_in": "r²SCAN", "starting_structure": "a calculated one from the Alexandria database"}, "values": {"band_gap_eV": 1.85, "gap_type": "indirect", "valence_top_at": "near k = (0.05, 0.61, −0.21)", "conduction_bottom_at": "Γ", "least_direct_gap_eV": 1.96, "least_direct_gap_at": "Γ", "band_gap_with_spin_orbit_eV": 1.72, "least_direct_gap_with_spin_orbit_eV": 1.9}, "ground_state": {"method": "r²SCAN", "program": "dft", "energy_above_hull_meV_per_atom": 78, "band_gap_eV": 0.94, "band_gap_with_spin_orbit_eV": 0.82, "magnetic_order": "none"}, "notes_on_the_results": {"notes": ["In hindsight, the test on AgO probably shows no error of HSE06's.", "The remaining notes are on the crystal's structure and ground state.", "Another structure of this formula, one from Alexandria in space group Cmmm, lies 35 meV per atom below the crystal."]}, "run_times": {"this_property": ["HSE06 single point with band energies, 2 runs (12 atoms): 20 s (3×3×3 k-mesh, bands at 2 k-points) and 22 s (105 k-points, bands at 8 k-points) on 16 vCPUs (AMD EPYC).", "HSE06+SOC single point with band energies (12 atoms, 3×3×3 k-mesh, bands at 2 k-points): 55 s on 16 vCPUs (AMD EPYC).", "Together these used 26 vCPU-minutes."]}}